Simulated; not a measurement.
{"material": "Mo₃Si on ZnSe(110)", "family": "semiconductors under one contact", "design": {"semiconductor": "ZnSe", "face": "(110)", "contact": "Mo3Si"}, "name": "Mo₃Si on ZnSe(110)", "semiconductor": "ZnSe", "semiconductor_face": "(110)", "contact": "Mo3Si", "contact_structure": "A15", "contact_space_group": "Pm-3n", "spin": "none, so any magnetic order is left out", "terminating_element": null, "segregated_element": null, "method": "Periodic cells of alternating semiconductor and contact, each with two interfaces and its own orientation of the contact, which takes the strain. The learned potential PET-MAD chose each cell's endings and arrangement. Our DFT code then relaxed all but the semiconductor's middle in r²SCAN (PAW, 480 eV). A barrier joins r²SCAN's Fermi level to the bulk's HSE06 band edges through the electrostatic potential in that middle, with spin–orbit coupling in the valence edge. It and the interface energy are means of the cell's two interfaces. The interface energy is against the bulk semiconductor and the strained contact, whose strain energy is the learned potential's, at the chemical potentials given, which are in the middle of any range that is left free, and against the pure element for any added atoms. That with no reservoir has each cell at the potentials that favour it least, of those that the two crystals allow. A relaxation has settled once its forces are under 0.12 eV/Å and the next step promises under 0.03 eV, or once they are under 0.35 eV/Å and two steps have gained under 0.03 eV.", "check_against_measurements": {"summary": "The calculated electron barriers were compared with 84 published values, for cleanly laid metals and a few silicides on 16 semiconductors, and their difference between two semiconductors under one contact was 0.42 eV off (root mean square), or 0.38 eV without two partly finished cases. Diamond, SiC, GaN and ZnO were then set aside, as their barriers had been 0.6 to 1.2 eV off in separate checks of changing the contact, and on the other eleven it was 0.30 eV off, against 0.58 eV for predicting none, with barriers that were 0.16 eV too low on average, and nearly 0.4 eV on ZnS, ZnTe and CdTe. The difference between two contacts on one III–V crystal was worse than predicting none, and so was that between two nitrides or other such compounds on Si or Ge. On Ge, counting a later comparison, six of the seven contacts that were calculated under 0.35 eV measure 0.49 to 0.60. The ordered alloys, InAs, GaSb, AlSb, AlP, BP, BAs, BeTe, CdSe, the polar faces of CdS, compound contacts on any of these but Si and Ge, hole barriers, interface energies and the effect of changing the face are unchecked.", "properties": {"electron barrier": {"bar": "missed, with an error in a change of 0.42 eV, against a bar of 0.40 and 1.50 for predicting no change, once two partly finished cases are counted", "least_change_taken_as_resolved": "0.45 eV"}}, "failed": {"a barrier's change between two contacts on one III–V crystal": "an error in a change of 0.22 eV, against a bar of 0.40 and 0.17 for predicting no change", "a barrier's change between two nitrides or other such compounds on Si or Ge": "an error in a change of 0.36 eV, against a bar of 0.40 and 0.26 for predicting no change"}}, "notes": ["with one cell, the barrier is that of the arrangement found, and another search could give a different one", "every interface is clean and at 0 K; the search lets the outer 3 to 4 Å of each crystal mix, which for a reactive metal can take up most or all of the contact, as that may be only 11 Å thick", "the search is short and can miss the lowest arrangement, and the barriers have no image lowering or band bending", "the k-mesh is shifted to leave out the zone's centre, so states at a band's very edge aren't sampled; a negative barrier means that the Fermi level lies in the band, and its size is rough", "VASP supplied the band edges' small steps from the k-mesh to the true extrema, and the spin–orbit shift"], "caution": "Some of these results are doubtful; see the notes after them.", "electron_barrier_eV": 1.08, "hole_barrier_eV": 1.21, "hse06_band_gap_eV": 2.29, "interface_energy_J_per_m2": 1.88, "interface_energy_with_no_reservoir_J_per_m2": 2.49, "values_are": "means over the cells", "cells_without_a_result": 0, "barrier_standard_error_eV": 0.14, "barrier_standard_error_is": "from the 0.14 eV by which such a contact's cells usually scatter", "chemical_potentials_against_the_elements_eV": {"Zn": -0.85, "Se": -0.85, "Mo": -0.22, "Si": -0.66}, "cells": [{"contact_face": "(110)", "contact_strains_percent": [0.5, 0.5], "area_angstrom2": 68.1, "formula": "Mo40Se44Si16Zn40", "electron_barrier_eV": 1.08, "hole_barrier_eV": 1.21, "interface_energy_J_per_m2": 1.88, "rough_electron_barriers_at_the_semiconductors_upper_and_lower_faces_from_the_field_in_its_middle_eV": [1.01, 1.15], "k_mesh": [4, 4, 1], "largest_force_eV_per_angstrom": 0.067, "relaxation_settled": true, "thickest_mixed_layer_angstrom": 0.0, "contact_atoms": 56, "contact_atoms_over_3.6_angstrom_from_the_semiconductors": 35, "structure_from_the_learned_potential": {"lattice_angstrom": [[4.007, 5.667, 0.0], [-8.015, 5.667, 0.0], [-4.667, 0.159, 41.152]], "species": ["Mo", "Mo", "Mo", "Mo", "Mo", "Mo", "Mo", "Mo", "Mo", "Mo", "Mo", "Mo", "Si", "Si", "Si", "Si", "Se", "Se", "Se", "Zn", "Se", "Se", "Zn", "Zn", "Se", "Zn", "Se", "Zn", "Zn", "Se", "Se", "Zn", "Zn", "Zn", "Zn", "Se", "Se", "Se", "Se", "Se", "Se", "Zn", "Zn", "Zn", "Se", "Se", "Se", "Zn", "Zn", "Zn", "Se", "Se", "Se", "Zn", "Zn", "Zn", "Se", "Se", "Se", "Zn", "Zn", "Zn", "Se", "Se", "Se", "Zn", "Zn", "Zn", "Se", "Se", "Se", "Zn", "Zn", "Zn", "Se", "Se", "Se", "Zn", "Zn", "Zn", "Se", "Se", "Se", "Zn", "Zn", "Zn", "Zn", "Zn", "Zn", "Se", "Se", "Se", "Zn", "Zn", "Se", "Se", "Se", "Se", "Zn", "Se", "Mo", "Mo", "Mo", "Mo", "Si", "Si", "Si", "Si", "Mo", "Mo", "Mo", "Mo", "Mo", "Mo", "Mo", "Mo", "Mo", "Mo", "Mo", "Mo", "Si", "Si", "Si", "Si", "Mo", "Mo", "Mo", "Mo", "Mo", "Mo", "Mo", "Mo", "Mo", "Mo", "Mo", "Mo", "Si", "Si", "Si", "Si"], "cartesian_positions_angstrom": [[-3.82, 4.123, -18.154], [0.205, 1.288, -18.111], [1.272, 7.086, -18.106], [-2.727, 9.913, -18.096], [-5.248, 8.469, -17.357], [-1.317, 5.538, -17.306], [0.738, 4.197, -17.32], [-3.294, 6.982, -17.26], [-0.843, 8.29, -16.358], [3.1, 5.491, -16.355], [-5.65, 5.743, -16.338], [-1.671, 2.834, -16.286], [0.611, 6.284, -15.783], [0.774, 2.178, -15.768], [-3.35, 4.72, -15.734], [-3.311, 9.28, -15.714], [-2.332, 7.695, -14.293], [2.16, 6.933, -14.157], [-6.058, 7.016, -13.905], [-3.816, 11.023, -13.867], [-0.017, 4.363, -12.204], [-3.974, 4.374, -12.192], [-1.887, 8.622, -11.947], [1.861, 2.941, -11.84], [-4.036, 9.849, -11.829], [-1.998, 3.159, -11.669], [-1.989, 7.074, -10.064], [-0.007, 5.617, -10.11], [-3.99, 5.621, -10.105], [1.981, 7.086, -10.006], [-6.004, 7.062, -9.983], [-4.018, 11.38, -9.923], [-1.982, 8.482, -8.038], [-2.011, 2.848, -7.997], [-6.023, 8.511, -7.997], [-0.004, 4.263, -8.036], [-4.009, 4.266, -8.035], [-4.002, 9.897, -7.984], [-2.004, 7.084, -6.011], [-6.011, 7.084, -6.011], [-2.004, 1.417, -6.011], [-4.007, 5.667, -6.011], [-8.014, 5.667, -6.011], [0.0, 5.667, -6.011], [-4.007, 4.25, -4.007], [-4.007, 9.918, -4.007], [0.0, 4.25, -4.007], [-2.004, 8.501, -4.007], [-6.011, 8.501, -4.007], [-2.004, 2.834, -4.007], [-2.004, 7.084, -2.004], [-6.011, 7.084, -2.004], [-2.004, 1.417, -2.004], [-4.007, 5.667, -2.004], [-8.014, 5.667, -2.004], [0.0, 5.667, -2.004], [-4.007, 4.25, 0.0], [-4.007, 9.918, 0.0], [0.0, 4.25, 0.0], [-2.004, 8.501, 0.0], [-6.011, 8.501, 0.0], [-2.004, 2.834, 0.0], [-2.004, 7.084, 2.004], [-6.011, 7.084, 2.004], [-2.004, 1.417, 2.004], [-4.007, 5.667, 2.004], [-8.014, 5.667, 2.004], [0.0, 5.667, 2.004], [-4.007, 4.25, 4.007], [-4.007, 9.918, 4.007], [0.0, 4.25, 4.007], [-2.004, 8.501, 4.007], [-6.011, 8.501, 4.007], [-2.004, 2.834, 4.007], [-2.004, 7.084, 6.011], [-6.011, 7.084, 6.011], [-2.004, 1.417, 6.011], [-4.007, 5.667, 6.011], [-8.014, 5.667, 6.011], [0.0, 5.667, 6.011], [-4.006, 4.232, 8.019], [-4.013, 9.936, 8.032], [0.001, 4.259, 8.049], [-1.996, 2.847, 7.994], [-2.023, 8.511, 7.996], [-5.996, 8.489, 8.01], [-4.064, 5.76, 9.908], [-3.938, 11.442, 9.97], [-0.006, 5.633, 10.076], [1.983, 7.086, 10.01], [-5.988, 7.166, 10.021], [-2.015, 7.09, 10.023], [-2.155, 8.662, 11.875], [-1.93, 2.731, 12.009], [-3.962, 10.254, 12.144], [-4.061, 4.274, 12.133], [-0.007, 4.434, 12.284], [-5.852, 7.3, 13.027], [2.1, 4.279, 13.661], [-2.106, 7.058, 13.844], [-0.609, 2.829, 14.348], [-4.512, 5.576, 14.394], [-7.389, 5.846, 14.421], [-3.2, 3.101, 14.411], [2.039, 6.492, 15.316], [-1.956, 9.427, 15.38], [-5.888, 7.873, 15.418], [-1.887, 4.954, 15.421], [-0.432, 7.226, 16.025], [-4.433, 10.059, 16.128], [0.562, 4.263, 16.116], [-3.45, 7.123, 16.126], [0.075, 1.515, 16.996], [-3.933, 4.337, 17.015], [-5.918, 5.794, 17.04], [-1.941, 2.886, 17.04], [-5.416, 8.607, 17.896], [-1.41, 5.768, 17.853], [-2.437, 8.6, 17.848], [1.563, 5.76, 17.839], [-3.934, 10.729, 18.716], [0.061, 7.874, 18.701], [-3.915, 6.473, 18.73], [0.08, 3.64, 18.714], [-5.434, 4.342, 19.587], [-1.429, 1.502, 19.588], [-6.44, 7.178, 19.592], [-2.424, 4.341, 19.579], [-3.933, 8.594, 20.443], [0.077, 5.759, 20.447], [-1.928, 7.179, 20.44], [2.075, 4.342, 20.446], [-7.445, 5.762, 21.334], [-3.427, 2.918, 21.312], [-4.438, 5.758, 21.319], [-0.419, 2.918, 21.328], [-5.941, 7.872, 22.2], [-1.921, 5.075, 22.164], [-1.924, 9.282, 22.174], [2.076, 6.461, 22.191]]}, "structure_relaxed_in_r2scan": {"lattice_angstrom": [[4.007, 5.667, 0.0], [-8.015, 5.667, 0.0], [-4.662, 0.2, 41.209]], "species": ["Mo", "Mo", "Mo", "Mo", "Mo", "Mo", "Mo", "Mo", "Mo", "Mo", "Mo", "Mo", "Si", "Si", "Si", "Si", "Se", "Se", "Se", "Zn", "Se", "Se", "Zn", "Zn", "Se", "Zn", "Se", "Zn", "Zn", "Se", "Se", "Zn", "Zn", "Zn", "Zn", "Se", "Se", "Se", "Se", "Se", "Se", "Zn", "Zn", "Zn", "Se", "Se", "Se", "Zn", "Zn", "Zn", "Se", "Se", "Se", "Zn", "Zn", "Zn", "Se", "Se", "Se", "Zn", "Zn", "Zn", "Se", "Se", "Se", "Zn", "Zn", "Zn", "Se", "Se", "Se", "Zn", "Zn", "Zn", "Se", "Se", "Se", "Zn", "Zn", "Zn", "Se", "Se", "Se", "Zn", "Zn", "Zn", "Zn", "Zn", "Zn", "Se", "Se", "Se", "Zn", "Zn", "Se", "Se", "Se", "Se", "Zn", "Se", "Mo", "Mo", "Mo", "Mo", "Si", "Si", "Si", "Si", "Mo", "Mo", "Mo", "Mo", "Mo", "Mo", "Mo", "Mo", "Mo", "Mo", "Mo", "Mo", "Si", "Si", "Si", "Si", "Mo", "Mo", "Mo", "Mo", "Mo", "Mo", "Mo", "Mo", "Mo", "Mo", "Mo", "Mo", "Si", "Si", "Si", "Si"], "cartesian_positions_angstrom": [[-3.807, 4.074, -18.207], [0.208, 1.234, -18.104], [1.284, 7.048, -18.154], [-2.725, 9.856, -18.1], [-5.248, 8.407, -17.419], [-1.324, 5.513, -17.388], [0.74, 4.168, -17.38], [-3.292, 6.938, -17.407], [-0.869, 8.257, -16.389], [3.1, 5.386, -16.365], [-5.595, 5.759, -16.388], [-1.669, 2.81, -16.326], [0.599, 6.274, -15.856], [0.805, 2.175, -15.808], [-3.335, 4.727, -15.803], [-3.352, 9.11, -15.733], [-2.25, 7.744, -14.195], [2.167, 6.861, -14.244], [-6.114, 6.944, -13.946], [-3.829, 10.885, -13.905], [-0.017, 4.372, -12.213], [-3.954, 4.451, -12.157], [-1.859, 8.693, -11.922], [1.834, 2.925, -11.833], [-4.066, 9.836, -11.801], [-2.006, 3.218, -11.612], [-1.969, 7.112, -10.046], [-0.011, 5.63, -10.122], [-3.973, 5.672, -10.081], [1.975, 7.103, -9.996], [-6.019, 7.063, -9.972], [-4.035, 11.387, -9.924], [-1.976, 8.496, -8.026], [-2.014, 2.859, -7.986], [-6.028, 8.516, -7.993], [-0.004, 4.274, -8.041], [-4.004, 4.285, -8.028], [-4.006, 9.903, -7.982], [-2.004, 7.084, -6.011], [-6.011, 7.084, -6.011], [-2.004, 1.417, -6.011], [-4.007, 5.667, -6.011], [-8.014, 5.667, -6.011], [0.0, 5.667, -6.011], [-4.007, 4.25, -4.007], [-4.007, 9.918, -4.007], [0.0, 4.25, -4.007], [-2.004, 8.501, -4.007], [-6.011, 8.501, -4.007], [-2.004, 2.834, -4.007], [-2.004, 7.084, -2.004], [-6.011, 7.084, -2.004], [-2.004, 1.417, -2.004], [-4.007, 5.667, -2.004], [-8.014, 5.667, -2.004], [0.0, 5.667, -2.004], [-4.007, 4.25, 0.0], [-4.007, 9.918, 0.0], [0.0, 4.25, 0.0], [-2.004, 8.501, 0.0], [-6.011, 8.501, 0.0], [-2.004, 2.834, 0.0], [-2.004, 7.084, 2.004], [-6.011, 7.084, 2.004], [-2.004, 1.417, 2.004], [-4.007, 5.667, 2.004], [-8.014, 5.667, 2.004], [0.0, 5.667, 2.004], [-4.007, 4.25, 4.007], [-4.007, 9.918, 4.007], [0.0, 4.25, 4.007], [-2.004, 8.501, 4.007], [-6.011, 8.501, 4.007], [-2.004, 2.834, 4.007], [-2.004, 7.084, 6.011], [-6.011, 7.084, 6.011], [-2.004, 1.417, 6.011], [-4.007, 5.667, 6.011], [-8.014, 5.667, 6.011], [0.0, 5.667, 6.011], [-4.01, 4.228, 8.012], [-4.018, 9.939, 8.028], [-0.009, 4.258, 8.036], [-2.001, 2.839, 8.002], [-2.036, 8.51, 8.006], [-6.0, 8.497, 8.004], [-4.077, 5.778, 9.882], [-3.941, 11.435, 9.991], [-0.039, 5.641, 10.056], [1.967, 7.071, 10.003], [-6.001, 7.168, 9.994], [-2.03, 7.107, 10.045], [-2.176, 8.693, 11.905], [-1.964, 2.719, 11.997], [-4.009, 10.24, 12.146], [-4.064, 4.288, 12.124], [-0.02, 4.384, 12.213], [-5.923, 7.311, 13.063], [2.025, 4.373, 13.693], [-2.117, 7.067, 13.877], [-0.56, 2.807, 14.306], [-4.507, 5.584, 14.392], [-7.42, 5.818, 14.479], [-3.189, 3.126, 14.376], [2.044, 6.502, 15.315], [-1.913, 9.413, 15.383], [-5.876, 7.877, 15.417], [-1.884, 4.933, 15.43], [-0.377, 7.256, 16.022], [-4.406, 10.046, 16.108], [0.542, 4.223, 16.106], [-3.468, 7.104, 16.13], [0.095, 1.512, 17.024], [-3.919, 4.334, 17.058], [-5.913, 5.786, 17.069], [-1.92, 2.884, 17.071], [-5.401, 8.601, 17.913], [-1.406, 5.765, 17.844], [-2.423, 8.607, 17.852], [1.563, 5.748, 17.849], [-3.933, 10.73, 18.712], [0.075, 7.862, 18.713], [-3.903, 6.466, 18.733], [0.087, 3.635, 18.725], [-5.432, 4.337, 19.596], [-1.426, 1.492, 19.603], [-6.425, 7.184, 19.612], [-2.404, 4.347, 19.591], [-3.918, 8.591, 20.426], [0.086, 5.754, 20.452], [-1.915, 7.176, 20.424], [2.083, 4.33, 20.446], [-7.44, 5.739, 21.302], [-3.447, 2.899, 21.314], [-4.414, 5.777, 21.306], [-0.386, 2.934, 21.316], [-5.915, 7.881, 22.185], [-1.903, 5.082, 22.154], [-1.918, 9.268, 22.167], [2.065, 6.433, 22.171]]}}], "notes_on_the_results": {"notes": ["in cell 1 the two interfaces together are rich in the semiconductor's anions, as the search could choose among a face's endings and add atoms; a real contact with fewer to draw on could have another barrier", "the search could add or remove atoms at the chemical potentials given, as if from a reservoir, and the interface energy includes what that gained; had the two crystals been their only source, with pure elements left over, the same cells would give 2.49 J/m², or less if those elements reacted in turn", "the calculated gap is 0.2 to 0.4 eV narrower than the measured one"]}, "run_times": ["structure search with the learned potential PET-MAD (140 atoms): 676 s on 16 vCPUs (AMD EPYC).", "r²SCAN relaxation in our DFT code (140 atoms): 740 s on 16 vCPUs (Intel Xeon).", "r²SCAN single point in our DFT code (140 atoms): 2,329 s on 16 vCPUs (Intel Xeon)."]}